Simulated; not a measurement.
{"material": "amorphous SiO₂/largely crystalline HfO₂ with an oxide layer of 50% Ta and 50% Tl", "family": "dipole layers between amorphous silica and largely crystalline hafnia", "design": {"dopant": "Tl", "codopant": "Ta", "share": 50}, "added_cations_1e14_per_cm2": {"Ta": 3.63, "Tl": 3.63}, "method": "Learned potentials made this structure. NEP89 quenched the two films, and PET-MAD relaxed them, and then, with every mass set to 25 u, melted the middle of the stack at 5000 K, held it at 3200 K for 4.5 ps, cooled it to 1400 K in 9 ps and then to 100 K, and relaxed it. r²SCAN at 500 eV (PAW, Γ point, dipole correction) then relaxed it for up to 12 steps, towards 0.12 eV/Å. Atoms tagged 0 stayed where the potentials put them, and those tagged 2 moved as one body. The undoped stacks' and crystalline oxides' values were calculated beforehand in the DFT code, with the same PAW files. A threshold shift is the vacuum step of a blank, which is the same stack with a layer of HfO₂, less this stack's.", "check_against_measurements": "This method missed its check: for six elements, differences between mean shifts were 0.32 V off, where 0.25 was allowed and predicting no change gives 0.44. That supports a large change's direction, and not its size. The other quantities are unchecked. No measured shift was compared for Tl.", "limits": "There is no silicon channel, gate metal or fixed charge, and the layer was put at the interface by hand. The potentials have no explicit long-range electrostatics. PET-MAD's energies favour large dipoles more than r²SCAN's do, so it probably exaggerates differences between layers. The slab's free faces can set its gap. The melt's height is fixed by an assumed volume for each oxide, which the added thickness mostly repeats.", "note": "This is one small glass. Its step scatters from glass to glass by 0.6 to 1.2 V, depending on the layer, so only the mean of many is a prediction. A state's shares are as the DFT code divides it among the atoms, and another division would give other shares.", "zero_of_the_shifts": "The blank only adds HfO₂ to HfO₂, which should shift nothing, yet its vacuum step lies 0.26 ± 0.05 V from that of the stack with no layer, for an unknown cause. So the zero of these shifts is unsure by about that much, and those from the blank were mostly more negative than the measured ones.", "threshold_shift_of_all_cells_V": {"mean": -0.627, "standard_error": 0.073, "cells": 128, "mean_from_the_stack_with_no_layer": -0.362}, "r2SCAN": {"vacuum_step_hafnia_less_silica_eV": -0.941, "slab_gap_eV": 3.732, "highest_filled_state_shares": {"Si": 0.04, "O": 0.73, "Hf": 0.02, "Tl": 0.21, "Ta": 0.0}, "lowest_empty_state_shares": {"Si": 0.01, "O": 0.4, "Hf": 0.18, "Tl": 0.24, "Ta": 0.17}, "threshold_shift_V": -0.452, "largest_force_left_eV_per_angstrom": 0.822, "dopants": {"Ta": {"effective_coordination_number": 5.29, "oxygen_bond_angstrom": 1.957, "share_of_its_oxygens_on_Si": 0.26, "share_of_its_oxygens_on_Hf": 0.74}, "Tl": {"effective_coordination_number": 3.99, "oxygen_bond_angstrom": 2.695, "share_of_its_oxygens_on_Si": 0.56, "share_of_its_oxygens_on_Hf": 0.44}}, "Si_O_Si_bridges": 45, "oxygens_on_one_Si": 7, "O_O_bonds": 0}, "structure_from_the_learned_potentials": {"cell_angstrom": [10.5, 10.5, 29.0], "elements": "Si O O O O O O O O O Si Si O Si O O O O O Si O O Si Si Si O O Si O O O O O Si Si Si Si O O O Si O Si O O Si O Si O O O O O O O Si Si O O Si O Si Si O O Si O O O O O Si Hf Hf O Hf Hf O O O Hf O Hf O O O O O O O O O O O Hf Hf O O O O O O O O O O O Hf O O O Hf O Hf Hf O Hf O O Hf O Hf Hf O O Hf O O Hf O O Hf Hf O Hf O O O Hf O Hf O O Hf O Tl O Ta O O Ta Tl O O O Tl O Ta Ta O O O Tl O", "tags": "01001000000011111010000110011010001111010101011010101011001001100001111011121212221222222221112211222112122112121211121212221112211121211112122111111111111111111111", "positions_angstrom": [[1.001, 0.464, 6.095], [0.88, 9.052, 9.751], [0.733, 9.462, 5.468], [10.414, 1.648, 5.753], [2.92, 7.481, 10.291], [9.079, 9.995, 8.432], [3.467, 5.588, 7.307], [7.79, 6.24, 5.107], [2.524, 7.428, 5.482], [0.857, 7.606, 7.42], [3.625, 1.691, 6.558], [9.263, 5.832, 5.69], [9.652, 2.285, 12.263], [3.804, 9.207, 12.862], [3.76, 8.642, 14.37], [7.513, 3.801, 12.303], [6.886, 6.262, 11.834], [1.061, 4.887, 7.656], [2.314, 9.241, 12.134], [0.24, 6.236, 8.05], [2.949, 3.075, 7.045], [9.174, 3.035, 7.786], [0.988, 7.881, 5.817], [7.818, 5.097, 11.33], [1.859, 3.615, 10.71], [4.939, 6.402, 5.159], [7.831, 2.153, 5.729], [9.763, 2.129, 10.634], [0.164, 6.262, 9.634], [4.55, 7.909, 7.239], [4.728, 1.468, 10.226], [6.599, 3.22, 7.786], [0.977, 0.293, 7.701], [2.572, 4.368, 7.919], [8.357, 2.74, 13.176], [0.086, 10.245, 8.97], [0.29, 5.921, 11.2], [7.439, 9.144, 10.285], [10.41, 6.859, 5.097], [4.764, 8.288, 11.916], [3.802, 6.824, 6.274], [8.304, 2.295, 9.955], [9.294, 2.764, 6.163], [7.768, 4.716, 9.713], [5.089, 1.95, 5.891], [4.462, 8.053, 10.321], [2.814, 4.063, 9.485], [7.906, 3.385, 8.764], [0.397, 3.2, 10.157], [3.947, 0.714, 7.792], [2.61, 2.428, 11.53], [9.305, 6.053, 7.314], [10.444, 0.735, 10.252], [6.349, 5.993, 7.269], [1.519, 4.924, 11.621], [4.071, 1.727, 11.666], [7.565, 9.588, 8.763], [6.233, 4.165, 5.332], [0.698, 7.364, 11.83], [6.339, 5.727, 5.662], [6.504, 0.295, 8.537], [4.952, 0.382, 9.012], [1.686, 8.326, 10.933], [2.498, 0.951, 5.647], [7.126, 8.416, 7.744], [6.422, 2.822, 6.2], [9.533, 4.225, 5.437], [9.39, 5.409, 11.735], [5.462, 7.096, 9.517], [5.018, 2.523, 12.69], [4.4, 9.509, 9.64], [5.906, 7.376, 7.974], [2.217, 0.759, 19.623], [0.197, 5.676, 17.774], [5.976, 2.6, 15.219], [8.745, 6.995, 23.474], [5.338, 7.974, 19.701], [1.742, 8.249, 21.89], [3.0, 1.514, 17.843], [1.745, 0.274, 22.085], [3.494, 9.661, 22.374], [5.244, 8.249, 21.892], [7.147, 5.446, 18.633], [10.498, 5.845, 23.898], [3.494, 3.038, 23.845], [8.745, 5.522, 22.088], [10.494, 8.285, 23.847], [5.243, 2.998, 21.888], [6.99, 3.037, 23.844], [6.994, 8.287, 23.849], [3.496, 0.598, 23.898], [7.092, 6.952, 20.113], [3.489, 7.051, 20.011], [5.303, 6.393, 18.326], [3.495, 4.41, 22.374], [10.494, 9.66, 22.376], [6.726, 4.162, 20.093], [3.658, 4.365, 20.285], [10.495, 3.036, 23.843], [6.994, 0.598, 23.903], [1.745, 3.0, 21.889], [6.697, 7.406, 15.346], [1.976, 6.812, 17.977], [3.495, 5.847, 23.901], [8.192, 7.286, 17.943], [8.744, 8.249, 21.892], [5.246, 0.274, 22.084], [8.474, 7.935, 16.113], [5.846, 1.617, 18.343], [5.243, 5.524, 22.085], [9.061, 4.567, 18.32], [6.994, 9.66, 22.378], [1.766, 4.292, 18.189], [1.746, 6.994, 23.472], [5.061, 2.934, 19.821], [0.651, 1.273, 16.051], [6.942, 10.456, 18.19], [8.744, 0.273, 22.089], [8.55, 1.63, 17.253], [5.245, 1.745, 23.472], [6.922, 9.52, 20.07], [8.744, 1.745, 23.474], [5.244, 6.995, 23.474], [6.993, 5.848, 23.898], [3.187, 9.542, 20.134], [5.472, 8.986, 15.655], [6.094, 9.8, 13.91], [10.495, 0.597, 23.899], [1.746, 1.746, 23.472], [10.389, 6.878, 19.488], [0.084, 9.326, 20.347], [1.691, 8.097, 19.668], [6.993, 4.411, 22.373], [7.294, 9.708, 16.361], [10.496, 4.41, 22.373], [7.115, 4.384, 16.827], [10.031, 6.585, 16.116], [5.374, 9.118, 17.933], [8.817, 8.206, 19.798], [1.747, 5.524, 22.082], [4.655, 2.311, 16.705], [3.49, 8.288, 23.844], [8.744, 2.999, 21.89], [3.466, 5.49, 18.677], [0.59, 1.636, 18.595], [1.652, 6.799, 14.662], [9.951, 9.394, 15.993], [8.658, 3.374, 16.598], [1.343, 9.645, 18.174], [8.921, 9.856, 18.492], [5.724, 1.187, 13.982], [0.194, 0.086, 13.736], [4.633, 3.885, 18.003], [3.688, 1.643, 20.387], [8.739, 3.262, 14.657], [5.506, 5.493, 13.706], [2.966, 3.104, 15.844], [1.583, 2.686, 17.032], [10.384, 0.091, 17.414], [0.058, 3.874, 16.461], [4.086, 0.362, 12.687], [4.747, 0.496, 15.66], [7.996, 8.442, 12.353], [7.528, 1.362, 13.371]]}, "structure_after_r2SCAN": {"cell_angstrom": [10.5, 10.5, 29.0], "elements": "Si O O O O O O O O O Si Si O Si O O O O O Si O O Si Si Si O O Si O O O O O Si Si Si Si O O O Si O Si O O Si O Si O O O O O O O Si Si O O Si O Si Si O O Si O O O O O Si Hf Hf O Hf Hf O O O Hf O Hf O O O O O O O O O O O Hf Hf O O O O O O O O O O O Hf O O O Hf O Hf Hf O Hf O O Hf O Hf Hf O O Hf O O Hf O O Hf Hf O Hf O O O Hf O Hf O O Hf O Tl O Ta O O Ta Tl O O O Tl O Ta Ta O O O Tl O", "tags": "01001000000011111010000110011010001111010101011010101011001001100001111011121212221222222221112211222112122112121211121212221112211121211112122111111111111111111111", "positions_angstrom": [[1.001, 0.464, 6.095], [0.918, 9.1, 9.774], [0.733, 9.462, 5.468], [10.414, 1.648, 5.753], [2.934, 7.488, 10.271], [9.079, 9.995, 8.432], [3.467, 5.588, 7.307], [7.79, 6.24, 5.107], [2.524, 7.428, 5.482], [0.857, 7.606, 7.42], [3.625, 1.691, 6.558], [9.263, 5.832, 5.69], [9.545, 2.25, 12.222], [4.027, 9.373, 12.91], [3.584, 8.735, 14.378], [7.43, 3.825, 12.116], [6.891, 6.352, 11.769], [1.061, 4.887, 7.656], [2.466, 9.251, 12.113], [0.24, 6.236, 8.05], [2.949, 3.075, 7.045], [9.174, 3.035, 7.786], [0.988, 7.881, 5.817], [7.801, 5.171, 11.263], [1.729, 3.696, 10.663], [4.939, 6.402, 5.159], [7.831, 2.153, 5.729], [9.7, 2.143, 10.594], [0.134, 6.309, 9.627], [4.55, 7.909, 7.239], [4.669, 1.569, 10.123], [6.599, 3.22, 7.786], [0.977, 0.293, 7.701], [2.572, 4.368, 7.919], [8.211, 2.768, 13.039], [0.092, 10.249, 8.97], [0.247, 6.017, 11.199], [7.461, 9.142, 10.285], [10.41, 6.859, 5.097], [4.816, 8.302, 11.91], [3.802, 6.824, 6.274], [8.234, 2.264, 9.927], [9.294, 2.764, 6.163], [7.816, 4.75, 9.658], [5.089, 1.95, 5.891], [4.469, 8.07, 10.338], [2.764, 4.102, 9.491], [7.906, 3.385, 8.764], [0.257, 3.294, 10.13], [3.947, 0.714, 7.792], [2.428, 2.456, 11.425], [9.305, 6.053, 7.314], [10.444, 0.787, 10.212], [6.349, 5.993, 7.269], [1.451, 4.985, 11.606], [3.93, 1.866, 11.509], [7.565, 9.588, 8.763], [6.233, 4.165, 5.332], [0.7, 7.448, 11.818], [6.339, 5.727, 5.662], [6.504, 0.295, 8.537], [4.95, 0.4, 9.004], [1.758, 8.39, 10.957], [2.498, 0.951, 5.647], [7.126, 8.416, 7.744], [6.422, 2.822, 6.2], [9.533, 4.225, 5.437], [9.351, 5.498, 11.741], [5.466, 7.118, 9.513], [4.848, 2.763, 12.486], [4.428, 9.54, 9.671], [5.906, 7.376, 7.974], [1.908, 1.376, 19.299], [-0.136, 6.33, 17.368], [5.752, 2.919, 14.927], [8.48, 7.619, 23.048], [5.093, 8.539, 19.344], [1.476, 8.873, 21.464], [2.686, 2.1, 17.481], [1.48, 0.898, 21.658], [3.229, 10.285, 21.947], [4.979, 8.873, 21.466], [6.892, 6.03, 18.157], [10.232, 6.469, 23.472], [3.229, 3.662, 23.419], [8.479, 6.146, 21.662], [10.229, 8.909, 23.42], [4.978, 3.622, 21.462], [6.725, 3.661, 23.418], [6.728, 8.911, 23.423], [3.23, 1.222, 23.472], [6.852, 7.538, 19.636], [3.236, 7.659, 19.57], [5.037, 7.001, 17.848], [3.229, 5.034, 21.947], [10.229, 10.284, 21.95], [6.442, 4.786, 19.639], [3.401, 5.002, 19.848], [10.23, 3.66, 23.417], [6.728, 1.222, 23.477], [1.48, 3.624, 21.462], [6.482, 7.784, 15.25], [1.689, 7.425, 17.555], [3.23, 6.471, 23.475], [8.186, 7.706, 17.533], [8.478, 8.873, 21.466], [4.981, 0.897, 21.658], [8.321, 8.492, 15.687], [5.55, 2.176, 17.982], [4.978, 6.148, 21.659], [8.792, 5.095, 17.974], [6.729, 10.284, 21.952], [1.468, 4.926, 17.774], [1.481, 7.618, 23.046], [4.781, 3.552, 19.401], [0.331, 1.912, 15.703], [6.718, 11.056, 17.812], [8.478, 0.897, 21.663], [8.26, 2.101, 17.053], [4.98, 2.369, 23.046], [6.684, 10.122, 19.684], [8.479, 2.369, 23.047], [4.979, 7.619, 23.048], [6.728, 6.472, 23.472], [2.909, 10.172, 19.74], [5.172, 9.228, 15.624], [5.549, 9.9, 13.605], [10.23, 1.221, 23.473], [1.48, 2.37, 23.046], [10.197, 7.459, 19.178], [-0.172, 9.969, 19.92], [1.446, 8.709, 19.243], [6.728, 5.034, 21.947], [6.97, 10.222, 15.973], [10.23, 5.034, 21.947], [6.895, 4.886, 16.384], [9.888, 7.206, 15.637], [5.104, 9.702, 17.654], [8.601, 8.749, 19.398], [1.482, 6.148, 21.656], [4.338, 2.773, 16.347], [3.225, 8.912, 23.418], [8.478, 3.623, 21.464], [3.194, 6.094, 18.23], [0.298, 2.25, 18.232], [1.834, 6.744, 14.434], [9.676, 10.052, 15.588], [8.426, 3.842, 16.333], [1.078, 10.257, 17.762], [8.648, 10.307, 18.047], [5.487, 1.434, 13.779], [0.728, 0.44, 13.592], [4.331, 4.444, 17.548], [3.393, 2.279, 19.995], [8.545, 3.429, 14.459], [5.453, 5.689, 13.651], [2.682, 3.61, 15.44], [1.305, 3.296, 16.671], [10.092, 0.693, 17.054], [-0.242, 4.491, 16.091], [3.897, 0.582, 12.538], [4.465, 0.858, 15.404], [7.901, 8.546, 12.351], [7.317, 1.425, 13.257]]}, "run_times": ["melt and quench of 2 cells with the learned potential PET-MAD, 64 runs (164 atoms): 2,117 to 5,622 s each on 4 vCPUs (AMD EPYC, Intel Xeon).", "r²SCAN relaxation, 128 runs (164 atoms): 115 to 777 s each on 16 vCPUs (AMD EPYC, Intel Xeon).", "HSE06 single point, 4 runs (164 atoms): 643 to 810 s each on 16 vCPUs (AMD EPYC)."]}